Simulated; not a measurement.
{"formula": "Ta4AlC3", "space_group": "P6_3/mmc", "property": "relaxed structure and ground state", "method": {"name": "r²SCAN", "program": "VASP 6.6.1", "in_general": "The crystal is relaxed with density functional theory in VASP, a plane-wave PAW code, using r²SCAN, a meta-GGA functional, with spin. DFT starts from a learned potential's guess (PET-MAD or PET-OMat) where that lies near the starting structure, and from the starting structure too where the guess goes far. A few collinear magnetic orders are tried wherever a moment survives, and the relaxation keeps the starting symmetry unless such an order lowers it. All this is at 0 K, for perfectly ordered crystals, without zero-point energy, spin–orbit coupling, a Hubbard U or long-range dispersion forces. VASP gives the energies, forces and stresses, and our own optimiser moves the atoms and the cell, with the stress corrected for the finite cutoff.", "caveats": ["Two forms have this group. This is β, with some Ta in trigonal prisms of C, and α is calculated apart."]}, "structure": {"cell": {"a": 3.087, "c": 24.627}, "sites": [["Ta", "4f", "1/3", "2/3", 0.0547], ["Ta", "4f", "1/3", "2/3", 0.6594], ["Al", "2c", "1/3", "2/3", 0.25], ["C", "2a", 0, 0, 0], ["C", "4e", 0, 0, 0.1105]], "relaxed_in": "r²SCAN", "starting_structure": "a calculated one from the Materials Project", "before_relaxation": {"space_group": "P6_3/mmc", "cell": {"a": 3.108, "c": 24.682}, "sites": [["Ta", "4f", "1/3", "2/3", 0.0546], ["Ta", "4f", "1/3", "2/3", 0.6592], ["Al", "2c", "1/3", "2/3", 0.25], ["C", "2a", 0, 0, 0], ["C", "4e", 0, 0, 0.1103]]}}, "values": {"volume_Å3_per_atom": 12.7, "density_g_per_cm3": 12.86, "formation_energy_eV_per_atom": -0.578, "cohesive_energy_eV_per_atom": 7.83, "band_gap_eV": 0.0, "magnetic_order": "none"}, "notes_on_the_results": {"notes": ["Relaxed Ta₄AlC₃: space group P6_3/mmc, 16 atoms in the primitive cell, 12.70 Å³ per atom, 12.86 g/cm³", "Neighbours: Ta1 has 6 C (3 at 2.23 and 3 at 2.25 Å) and 12 Ta (6 at 3.09, 3 at 3.13 and 3 at 3.23 Å) [TaC₆ trigonal prism]. Ta2 has 3 C at 2.15 Å, 3 Al at 2.86 Å and 9 Ta (6 at 3.09 and 3 at 3.13 Å). Al has 6 Ta at 2.86 Å and 6 Al at 3.09 Å [anticuboctahedron]. C1 has 6 Ta at 2.23 Å. C2 has 6 Ta (3 at 2.15 and 3 at 2.25 Å).", "Formation energy: −0.578 eV per atom, from bcc Ta (space group Im-3m), fcc Al (space group Fm-3m) and graphite (space group P6_3/mmc).", "Magnetism: no moments. No lower state came from starting with parallel spins.", "Band gap (r²SCAN): none, so it is a metal. Its electrons could fill whole bands, but these overlap the next by at least 1.71 eV. The density of states at the Fermi level, averaged over about 0.1 eV, is 0.25 per eV per atom."]}, "run_times": {"this_calculation": ["The learned potential PET-MAD, first guess at the structure, which DFT may not use (16 atoms): 8 s on 4 vCPUs (AMD EPYC).", "VASP, r²SCAN single point, 4 runs (16 atoms): from 3.4 min (36 k-points, spin-polarised, light settings) to 28 min (338 k-points) on 4 vCPUs (AMD EPYC), summing to 59 min.", "The learned potential PET-OMat, finite-difference Hessian to precondition DFT's relaxation, 2 runs (16 atoms): 8 to 10 s each on 4 vCPUs (AMD EPYC).", "VASP, r²SCAN relaxation, 2 runs (16 atoms): 5.4 min (338 k-points, 2 steps) and 8.1 min (200 k-points, 3 steps) on 16 vCPUs (AMD EPYC).", "VASP, r²SCAN single point with band energies (16 atoms, 338 k-points, bands at 90 k-points): 5.5 min on 16 vCPUs (Intel Xeon).", "Together these used 9.0 vCPU-hours."]}}